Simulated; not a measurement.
{"formula": "RbCuAu2S2", "space_group": "C2/m", "property": "band gap under pressure", "method": {"name": "r²SCAN+rVV10, from cells of slightly less and more volume with the shape and atoms relaxed, at 0 K", "program": "dft", "known_error": "In our tests of r²SCAN on nine mostly stiff crystals without moments, the gap's dE/d ln V was on average 1.0 eV from the measured one and its dE/dP 7 meV per GPa, though a soft crystal's error per GPa can be many times that."}, "notes": ["The slopes leave out spin–orbit coupling, which can change them.", "The remaining notes are on the crystal's structure and ground state.", "r²SCAN+rVV10 puts Cu's and Ag's filled d levels too high, so such a compound's gap is typically 0.6 to 1.1 eV too narrow, and can close."], "caution": "Some of these results are doubtful; see the notes after them.", "values": {"gap_slope_with_pressure_meV_per_GPa": -72.5, "gap_slope_with_log_volume_eV": 1.34, "least_direct_gap_slope_with_log_volume_eV": null, "hydrostatic_bulk_modulus_GPa": 18.5}, "structure": {"cell": {"a": 9.322, "b": 6.077, "c": 5.347, "beta": 90.24}, "sites": [["Rb", "2a", 0, 0, 0], ["Cu", "2d", 0, 0.5, 0.5], ["Au", "4f", 0.25, 0.25, 0.5], ["S", "4i", 0.3414, 0, 0.794]], "relaxed_in": "r²SCAN+rVV10", "starting_structure": "a guess, made by putting other elements into another crystal's structure, and relaxing or resizing it with learned potentials"}, "ground_state": {"method": "r²SCAN+rVV10", "program": "dft", "energy_above_hull_meV_per_atom": 17, "band_gap_eV": 1.33, "band_gap_with_spin_orbit_eV": 1.24, "magnetic_order": "none"}, "notes_on_the_results": {"notes": ["With 2% less and more volume (steps of 0.02 in ln V), and the shape and atoms relaxed, the pressure changes by +0.39 and −0.34 GPa, which is a bulk modulus of 18.5 GPa. Each 1% of volume changes a by −0.02%, b by 0.22% and c by 0.80%, and the angles too.", "The r²SCAN+rVV10 gap changes by −26 meV when squeezed and by +27 meV when stretched, so dE/d ln V is 1.34 eV and dE/dP is −72.5 meV per GPa.", "The least direct gap changes by −47 meV when squeezed and by +4 meV when stretched. Those make no single slope. The squeezed side alone gives a dE/d ln V of 2.37 eV and the stretched side 0.18, and neither counts as a result."]}, "run_times": {"this_property": ["r²SCAN+rVV10 relaxation in a fixed cell, 7 runs (6 atoms, 240 k-points): from 6 s (2 steps) to 17 s (4 steps) on 16 vCPUs, summing to 75 s.", "r²SCAN+rVV10 single point with band energies, 3 runs (6 atoms, 64 k-points, bands at 44 k-points): 12 to 19 s each on 4 vCPUs (Intel Xeon), summing to 47 s.", "Together these used 23 vCPU-minutes."]}}